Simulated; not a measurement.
{"formula": "MnPd2Ag", "space_group": "P4/mmm", "property": "optical response and colour of a metal", "method": {"name": "r²SCAN", "program": "dft", "known_error": "In our tests on 21 metals, its reflectance near 633 nm missed the measured one by 4 percentage points in the median, but by 19 to 28 in copper, TiN and AuAl₂, and in an earlier test by 38 in VN."}, "notes": ["The spectrum is that of independent particles, without local fields or spin–orbit coupling. The free electrons' damping isn't calculated, but taken as 0.1 eV. The transitions between bands are smeared by 0.1 eV, and their lifetimes, which would smooth peaks and dips, are left out.", "A reflectance is a flat surface's at normal incidence, and the colour is that of its mirror reflection in daylight. They and ε are means over polarisations. The film is free-standing and has that mean ε, and the sunlight is AM1.5G. The sphere is far smaller than the wavelength, and a value for a range is a mean over photon energy.", "r²SCAN puts the filled d bands of Ag too high, so any transitions from them begin too low, in a true metal by some tenths of an eV. These are the figures of the magnetic order that is given, and can change much with that order. The plasma energy and colour can be far off if the moments are false.", "The lowest plasmon is taken as the first energy at which ε₁ rises through zero with an ε₂ under 2, or under 5 if that zero is sharp.", "The remaining notes are on the crystal's structure and ground state.", "r²SCAN can give a metal moments that are too large, or that the real one lacks, and can choose the wrong order."], "values": {"unscreened_plasma_energy_of_free_electrons_eV": 5.95, "least_unscreened_plasma_energy_over_polarisations_eV": 5.87, "polarisation_of_plasmon_and_onset": "none, as they are those of the mean ε", "lowest_plasmon_eV": null, "interband_onset_eV": null, "reflectance_percent": {"450 nm": 61, "550 nm": 60, "633 nm": 57, "650 nm": 57}, "permittivity_at_633_nm": {"ε1": 2.2, "ε2": 27}, "interband_ε2": {"0.5 eV": 6.4, "0.75 eV": 2.6, "1 eV": 7.8, "1.25 eV": 13, "1.5 eV": 20, "2 eV": 27, "3 eV": 13, "5 eV": 5.2}, "colour_CIELAB": {"L*": 82, "a*": -1, "b*": -1, "C*": 1}, "sunlight_absorbed_by_an_opaque_piece_percent": 40, "daylight_through_a_10_nm_film_percent": 18, "width_of_hyperbolic_range_eV": 0.0, "absorption_of_a_small_sphere_in_water_um2_per_um3": {"400 to 700 nm": 14, "700 to 1350 nm": 6.8}, "mean_interband_ε2_from_800_to_2500_nm": 9.2}, "structure": {"cell": {"a": 4.087, "c": 3.702}, "sites": [["Mn", "1a", 0, 0, 0], ["Pd", "2e", 0, 0.5, 0.5], ["Ag", "1c", 0.5, 0.5, 0]], "relaxed_in": "r²SCAN", "starting_structure": "a calculated one from the Alexandria database"}, "ground_state": {"method": "r²SCAN", "program": "dft", "energy_above_hull_meV_per_atom": 35, "magnetic_order": "ferromagnetic"}, "notes_on_the_results": {"notes": ["The free electrons' plasma energy is 5.95 eV (5.9 across c and 6.1 along c). The mean ε₁ first rises through zero at 1.18 eV, but with an ε₂ of 14 that is too damped to count as a plasmon. The mean ε has no plasmon up to 24 eV. By axis, the lowest plasmons are: none under 8 eV (a zero at 1.15 eV is too damped) across c and 7.78 eV (a zero at 1.24 eV is too damped) along c.", "Up to 8 eV, the mean ε₂ of the transitions between bands has a local peak of 27 at 2.0 eV. It is already over 1 at 0.3 eV, the lowest energy that is looked at, so no onset is given.", "Between 0.5 and 5 eV, a small sphere of it in water absorbs with its most prominent peak at 1.09 eV, where its cross-section for each volume is 9.1 μm² per μm³ and ε is −2.9 + 12i for the polarisation that absorbs most. By 5 eV that cross-section has risen further, to 100. The sphere's plasmon needs ε₁ near −3.5 and a small ε₂.", "From 1.15 eV to 1.24 eV, ε₁ is negative for one polarisation and positive for another. But to count as hyperbolic it has to be larger in size than ε₂ in both, and no such range is 0.05 eV wide. Within that stretch it comes nearest at 1.19 eV, where ε is 1.8 + 13i across c and −2.1 + 14i along c."]}, "run_times": {"this_property": ["r²SCAN single point with independent-particle optics (4 atoms, 3,328 k-points, 832-point k-mesh for the optics, 73 bands, k·p interpolation between the k-points, spin-polarised): 98 s on 4 vCPUs (AMD EPYC)."]}}